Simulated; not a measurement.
{"formula": "SmPd2Ge", "space_group": "Pnma", "property": "plasma frequency and Fermi velocity", "method": {"name": "r²SCAN", "program": "Our DFT code and BoltzTraP2 26.3.1", "known_error": "In our tests on 28 metals, its plasma frequencies missed the measured ones by 13% in the median and were mostly too high, most of all in the magnets Fe and FeSn, at 1.7 and 2.6 times the measured."}, "notes": ["BoltzTraP2 interpolated the bands from 819 irreducible k-points. The sums over the Fermi surface are at 300 K, without spin–orbit coupling. The plasma frequency is Drude's, unscreened. All electrons are taken to have one mean free path λ, which isn't calculated. Correlations that make electrons heavier are left out.", "The remaining notes are on the crystal's structure and ground state.", "Sm is calculated as trivalent, with its 4f electrons held in the core, so their moment and levels are left out. Its PAW file is pslibrary's, regenerated with an added f projector that was set by agreement with VASP."], "structure": {"cell": {"a": 7.531, "b": 7.036, "c": 5.66}, "sites": [["Sm", "4c", 0.0318, 0.25, 0.1486], ["Pd", "8d", 0.1788, 0.0519, 0.5885], ["Ge", "4c", 0.3784, 0.25, 0.8508]], "relaxed_in": "r²SCAN", "starting_structure": "a calculated one from the Materials Project"}, "values": {"plasma_frequency_eV": 2.27, "rms_fermi_velocity_1e5_m_per_s": 3.17, "resistivity_times_mean_free_path_1e-16_ohm_m2": 32.3, "lowest_plasma_frequency_eV": 1.74, "highest_plasma_frequency_eV": 2.56, "resistivity_times_mean_free_path_along_best_axis_1e-16_ohm_m2": 25.7, "resistivity_times_mean_free_path_along_worst_axis_1e-16_ohm_m2": 56.0}, "ground_state": {"method": "r²SCAN", "program": "our DFT code", "energy_above_hull_meV_per_atom": 0, "magnetic_order_without_4f_moments": "none"}, "notes_on_the_results": {"notes": ["The plasma frequency is 2.56 eV along b, 2.44 along a and 1.74 along c, with a root mean square of 2.27. On their own k-mesh, these sums have 0.37 states per eV and atom at the Fermi level.", "The resistivity times λ is 25.7 × 10⁻¹⁶ Ω m² along b, 27.8 along a and 56.0 along c, with a harmonic mean of 32.3."]}, "run_times": {"this_property": ["Our DFT code, r²SCAN single point with band energies, 8 runs (16 atoms, 160 k-points): from 15 s (bands at 54 k-points) to 42 s (bands at 320 k-points) on 16 vCPUs (AMD EPYC), summing to 4.1 min.", "BoltzTraP2, band interpolation and Boltzmann transport, 4 runs (16 atoms, 7 bands): from 2 s (54 irreducible k-points) to 5 s (819 irreducible k-points) on 4 vCPUs (Intel Xeon), summing to 11 s.", "Together these used 67 vCPU-minutes."]}}